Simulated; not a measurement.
{"formula": "Y2Au4Zn", "space_group": "C2/m", "property": "orbital make-up of the electronic states", "method": {"name": "r²SCAN, with Löwdin's projections of the states", "program": "our DFT code", "known_error": "In our tests on 61 crystals, our DFT code and VASP agreed within 0.05 eV on a centre and 1 point on a share nine times in ten, but another choice of orbitals often changes a share by 10 to 60% of itself, and typically moves a centre by 0.1 eV, or by 0.3 for an early metal's d and 0.7 for a metal's p."}, "notes": ["Our DFT code projects the states on free atoms' orbitals, made orthogonal by Löwdin's method, and our own script averages over energy, so counts and shares are approximate.", "A shell's centre is the mean energy of the middle 80% of its filled states, over all its element's atoms, and its marks are the means around their 10% and 90% points. Its count includes its share of the bonds, so a formally empty shell has one too.", "In our tests against measurement (in arXiv:1505.05245 and arXiv:2007.11150), r²SCAN put the d states of Zn and Cd 1.6 to 3.2 eV too high.", "Energies are from the Fermi level, and states are counted down to −12 eV, or −17 for Y 4d and Zn 3d. A shell may have gaps between its marks, so its centre is a mean and needn't be a level. Weight in a distant band can pull a mark far out, and the centre too.", "Densities of states are of both spins, and are converged to about 5%, except beside narrow peaks and in dips. Those at the Fermi level are averaged over about 0.1 eV, so beside a steep edge they take in its tail.", "The d shell of Y is wide enough to take in part of the neighbours' states, so its weight in the filled states and at the Fermi level can be too high.", "These states are calculated without spin–orbit coupling, which would split Au 5d."], "caution": "Some of these results are doubtful; see the notes after them.", "values": {"filled_shells": {"Y 4d": {"electrons_per_atom": 2.3, "centre_eV": -2.81, "lower_mark_eV": -6.2, "upper_mark_eV": -0.3}, "Au 5d": {"electrons_per_atom": 9.6, "centre_eV": -4.89, "lower_mark_eV": -6.1, "upper_mark_eV": -3.6}, "Zn 3d": {"electrons_per_atom": 10.0, "centre_eV": -7.58, "lower_mark_eV": -7.9, "upper_mark_eV": -7.0}}, "states_at_the_fermi_level_per_eV_per_atom": 0.41, "mean_states_per_eV_per_atom_in_ranges_from_the_fermi_level": {"−1.5 to 0 eV": 0.34, "−0.3 to 0 eV": 0.43, "0 to 0.3 eV": 0.42, "0 to 1.5 eV": 0.39}, "shares_at_the_fermi_level_percent": {"Y 4d": 49, "Au 5d": 8, "the rest": 43}, "states_at_the_fermi_level_per_eV_per_atom_of_its_element": {"Y 4d": 0.71, "Au 5d": 0.057, "Zn 3d": 0.006}}, "structure": {"cell": {"a": 8.635, "b": 5.078, "c": 7.795, "beta": 122.19}, "sites": [["Y", "4i", 0.4359, 0, 0.2165], ["Au", "4i", 0.1776, 0, 0.3838], ["Au", "4i", 0.2189, 0, 0.7686], ["Zn", "2a", 0, 0, 0]], "relaxed_in": "r²SCAN", "starting_structure": "a calculated one from the Alexandria database"}, "ground_state": {"method": "r²SCAN", "program": "our DFT code", "energy_above_hull_meV_per_atom": 88, "magnetic_order": "none"}, "notes_on_the_results": {"notes": ["Within 1.5 eV of the Fermi level the density of states, per eV and atom and averaged over about 0.1 eV, is highest (0.51) at +1.05 eV. Within 1.5 eV of the Fermi level it is lowest (0.26) at −1.20 eV.", "The rest of the states lies in shells that aren't named, such as most elements' outer s, or in no orbital, as between the atoms. At the Fermi level it is so large that the named shells are a poor description. Most metals' empty p shells aren't projected on, so their neighbours' counts and shares take in part of that weight."]}, "run_times": {"this_property": ["Our DFT code, r²SCAN single point with density of states (7 atoms, 9×9×9 k-mesh, 16×16×16 k-mesh for the density of states): 45 s on 16 vCPUs (AMD EPYC)."]}}